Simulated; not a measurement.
{"formula": "C14H8BrFe2NO6S2", "space_group": "P-1", "property": "orbital make-up of the electronic states", "method": {"name": "r²SCAN+rVV10, with Löwdin's projections of the states", "program": "our DFT code", "known_error": "In our tests on 61 crystals, our DFT code and VASP agreed within 0.05 eV on a centre and 1 point on a share nine times in ten, but another choice of orbitals often changes a share by 10 to 60% of itself, and typically moves a centre by 0.1 eV, or by 0.3 for an early metal's d and 0.7 for a metal's p."}, "notes": ["Our DFT code projects the states on free atoms' orbitals, made orthogonal by Löwdin's method, and our own script averages over energy, so counts and shares are approximate.", "A shell's centre is the mean energy of the middle 80% of its filled states, over all its element's atoms, and its marks are the means around their 10% and 90% points. Its count includes its share of the bonds, so a formally empty shell has one too.", "Energies are from the valence-band top, and states are counted down to −12 eV. A shell may have gaps between its marks, so its centre is a mean and needn't be a level. Weight in a distant band can pull a mark far out, and the centre too.", "The shares of the highest filled and the lowest empty state are means over any states that are degenerate with them. Those within 0.3 eV can differ, since a flatter band nearby can outweigh that state.", "The rest of the states lies in shells that aren't named, such as most elements' outer s, or in no orbital, as between the atoms. Most metals' empty p shells aren't projected on, so their neighbours' counts and shares take in part of that weight.", "These states are calculated without spin–orbit coupling, which would split Br 4p."], "caution": "Some of these results are doubtful; see the notes after them.", "structure": {"cell": {"a": 7.504, "b": 10.744, "c": 11.168, "alpha": 73.6, "beta": 85.53, "gamma": 80.83}, "sites": [["N", "2i", 0.1134, 0.1681, 0.085], ["H", "2i", 0.0419, 0.3193, 0.8552], ["H", "2i", 0.0908, 0.9802, 0.1957], ["H", "2i", 0.1767, 0.9587, 0.8322], ["H", "2i", 0.1786, 0.3505, 0.9831], ["H", "2i", 0.2312, 0.6584, 0.2588], ["H", "2i", 0.2929, 0.0396, 0.2093], ["H", "2i", 0.3544, 0.2447, 0.0736], ["H", "2i", 0.4427, 0.9402, 0.9489], ["Fe", "2i", 0.0827, 0.6837, 0.6858], ["Fe", "2i", 0.2336, 0.2407, 0.3835], ["C", "2i", 0.0456, 0.8188, 0.9781], ["C", "2i", 0.0656, 0.7349, 0.0992], ["C", "2i", 0.092, 0.5332, 0.6512], ["C", "2i", 0.1476, 0.0667, 0.1972], ["C", "2i", 0.177, 0.184, 0.5446], ["C", "2i", 0.1841, 0.893, 0.9256], ["C", "2i", 0.2087, 0.2763, 0.0706], ["C", "2i", 0.2128, 0.7461, 0.5495], ["C", "2i", 0.2194, 0.7226, 0.1649], ["C", "2i", 0.2549, 0.6449, 0.7959], ["C", "2i", 0.3262, 0.3743, 0.4045], ["C", "2i", 0.338, 0.8815, 0.9916], ["C", "2i", 0.3558, 0.7956, 0.1102], ["C", "2i", 0.4376, 0.1405, 0.3667], ["O", "2i", 0.0913, 0.4366, 0.6264], ["O", "2i", 0.1345, 0.1518, 0.6483], ["O", "2i", 0.2926, 0.7883, 0.4593], ["O", "2i", 0.37, 0.6129, 0.8647], ["O", "2i", 0.3895, 0.4609, 0.4147], ["O", "2i", 0.4326, 0.9284, 0.6451], ["S", "2i", 0.0557, 0.1064, 0.3443], ["S", "2i", 0.1621, 0.3687, 0.1905], ["Br", "2i", 0.4341, 0.219, 0.7991]], "relaxed_in": "r²SCAN+rVV10", "starting_structure": "a measured one from the Crystallography Open Database"}, "values": {"filled_shells": {"N 2p": {"electrons_per_atom": 3.2, "centre_eV": -5.33, "lower_mark_eV": -10.1, "upper_mark_eV": -0.1}, "H 1s": {"electrons_per_atom": 0.7, "centre_eV": -6.56, "lower_mark_eV": -10.6, "upper_mark_eV": -3.6}, "Fe 3d": {"electrons_per_atom": 6.9, "centre_eV": -2.55, "lower_mark_eV": -6.6, "upper_mark_eV": -1.1}, "C 2p": {"electrons_per_atom": 2.5, "centre_eV": -6.01, "lower_mark_eV": -9.3, "upper_mark_eV": -2.1}, "O 2p": {"electrons_per_atom": 4.4, "centre_eV": -6.98, "lower_mark_eV": -9.6, "upper_mark_eV": -4.2}, "S 3p": {"electrons_per_atom": 4.2, "centre_eV": -3.34, "lower_mark_eV": -6.9, "upper_mark_eV": -1.2}, "Br 4p": {"electrons_per_atom": 5.0, "centre_eV": -2.97, "lower_mark_eV": -6.1, "upper_mark_eV": -1.8}}, "shares_within_0.3_eV_of_the_valence_band_top_percent": {"C 2p": 35, "N 2p": 28, "S 3p": 12, "Fe 3d": 11, "Br 4p": 6, "H 1s": 3, "O 2p": 1, "the rest": 4}, "shares_within_0.3_eV_of_the_conduction_band_bottom_percent": {"Fe 3d": 50, "S 3p": 15, "C 2p": 13, "O 2p": 6, "H 1s": 1, "the rest": 16}, "shares_of_the_highest_filled_state_percent": {"C 2p": 36, "N 2p": 29, "S 3p": 13, "Fe 3d": 10, "Br 4p": 6, "H 1s": 2, "O 2p": 1, "the rest": 3}, "shares_of_the_lowest_empty_state_percent": {"Fe 3d": 49, "S 3p": 15, "C 2p": 13, "O 2p": 6, "H 1s": 1, "the rest": 17}}, "ground_state": {"method": "r²SCAN+rVV10", "program": "our DFT code", "energy_above_hull_meV_per_atom": 312, "magnetic_order": "none"}, "notes_on_the_results": {"notes": ["What a shell has below the lowest energy that is counted, as in the 2s bands of N, O and F, is left out, so its count can be short. That limit may run through a band here, so the marks and centres of N 2p and H 1s may depend on it.", "The remaining notes are on the crystal's structure and ground state.", "In our tests on crystals of molecules, so narrow a gap in r²SCAN+rVV10 was typically 40 to 50% narrower than HSE06's."]}, "run_times": {"this_property": ["Our DFT code, r²SCAN+rVV10 single point with density of states (68 atoms, 36 k-points, 288-point k-mesh for the density of states): 9.7 min on 16 vCPUs (Intel Xeon)."]}}